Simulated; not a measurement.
{"formula": "Pb4V2O4(Se2O5)(SeO3)4", "space_group": "Fdd2", "property": "relaxed structure and ground state", "method": {"name": "AM05", "program": "VASP 6.6.1", "in_general": "The crystal is relaxed with density functional theory in VASP, a plane-wave PAW code, using AM05, a GGA functional, with spin. DFT starts from a learned potential's guess (PET-MAD or PET-OMat) where that lies near the starting structure, and from the starting structure too where the guess goes far. A few collinear magnetic orders are tried wherever a moment survives, and the relaxation keeps the starting symmetry unless such an order lowers it. All this is at 0 K, for perfectly ordered crystals, without zero-point energy, spin–orbit coupling, a Hubbard U or long-range dispersion forces. VASP gives the energies, forces and stresses, and our own optimiser moves the atoms and the cell, with the stress corrected for the finite cutoff.", "caveats": ["Spin–orbit coupling, which is left out, may narrow this gap. In our tests on 186 insulators with lead, pooled over methods from PBE and r²SCAN to hybrids and G₀W₀, it took 0.3 eV off the gap in the median, and up to 1.4."]}, "structure": {"cell": {"a": 12.177, "b": 25.802, "c": 13.479}, "sites": [["Pb", "16b", 0.0985, 0.2085, 0], ["Pb", "16b", 0.1216, 0.1236, 0.7193], ["V", "16b", 0.1064, 0.1333, 0.2551], ["Se", "16b", 0.0985, 0.0629, 0.9539], ["Se", "16b", 0.106, 0.4469, 0.7216], ["Se", "16b", 0.1238, 0.024, 0.5193], ["O", "8a", 0, 0, 0.4559], ["O", "16b", 0.0144, 0.4249, 0.529], ["O", "16b", 0.0362, 0.4001, 0.79], ["O", "16b", 0.0405, 0.2093, 0.5498], ["O", "16b", 0.0446, 0.0591, 0.8371], ["O", "16b", 0.0687, 0.0498, 0.6239], ["O", "16b", 0.0611, 0.166, 0.1595], ["O", "16b", 0.0687, 0.2188, 0.8093], ["O", "16b", 0.0706, 0.1573, 0.389], ["O", "16b", 0.0797, 0.3306, 0.4671], ["O", "16b", 0.0854, 0.372, 0.1965]], "relaxed_in": "AM05", "starting_structure": "a measured one from the Crystallography Open Database", "before_relaxation": {"space_group": "Fdd2", "cell": {"a": 12.215, "b": 25.029, "c": 13.015}, "sites": [["Pb", "16b", 0.1076, 0.2117, 0], ["Pb", "16b", 0.1216, 0.1295, 0.722], ["V", "16b", 0.1074, 0.1321, 0.2568], ["Se", "16b", 0.0979, 0.0598, 0.9608], ["Se", "16b", 0.1096, 0.4501, 0.7256], ["Se", "16b", 0.118, 0.0287, 0.5089], ["O", "8a", 0, 0, 0.4459], ["O", "16b", 0.0154, 0.427, 0.5333], ["O", "16b", 0.0303, 0.4059, 0.7921], ["O", "16b", 0.0435, 0.2107, 0.5601], ["O", "16b", 0.0477, 0.0562, 0.8403], ["O", "16b", 0.0582, 0.0557, 0.6135], ["O", "16b", 0.0593, 0.1678, 0.1602], ["O", "16b", 0.0693, 0.2258, 0.8046], ["O", "16b", 0.0697, 0.1571, 0.3961], ["O", "16b", 0.0772, 0.3317, 0.4604], ["O", "16b", 0.0874, 0.3697, 0.2046]]}}, "values": {"volume_Å3_per_atom": 16.04, "density_g_per_cm3": 5.46, "band_gap_eV": 2.39, "least_direct_gap_eV": 2.39, "magnetic_order": "none"}, "measured": ["Measured at an unlisted temperature: a = 12.215 Å, b = 25.029 Å and c = 13.015 Å (Yeon et al., Inorganic Chemistry, 2011; COD 4327891). The relaxed volume is 6.4% larger. In the measured cell, the relaxed fractional coordinates put every atom within 0.25 Å of its measured place."], "notes_on_the_results": {"notes": ["Relaxed Pb₄V₂O₄(Se₂O₅)(SeO₃)₄: space group Fdd2, 66 atoms in the primitive cell, 16.04 Å³ per atom, 5.46 g/cm³", "Neighbours: Pb1 has 6 O at 2.43 to 2.80 Å [2 more O at 3.08 to 3.13 Å]. Pb2 has 6 O at 2.38 to 2.82 Å [2 more O at 3.11 to 3.16 Å]. V has 5 O (2 at 1.64 to 1.65 and 3 at 1.93 to 2.00 Å, the nearest two 110° apart). Se1, Se2 and Se3 have 3 O at 1.67 to 1.84 Å [SeO₃ trigonal pyramid]. O1 has 2 Se at 1.84 Å (125° apart). O2 has 1 Se at 1.74 Å and 1 V at 1.93 Å (Se–O–V 130°). O3 and O9 have 1 Se at 1.74 to 1.75 Å, 1 V at 1.96 to 2.00 Å (Se–O–V 127 to 131°) and 1 Pb at 2.75 to 2.77 Å. O4 has 1 Se at 1.67 Å and 1 Pb at 2.80 Å (Se–O–Pb 117°). O5, O8 and O11 have 1 Se at 1.68 to 1.73 Å and 2 Pb at 2.48 to 2.82 Å. O6 has 1 Se at 1.70 Å and 1 Pb at 2.38 Å (Se–O–Pb 131°). O7 and O10 have 1 V at 1.64 to 1.65 Å and 1 Pb at 2.43 to 2.46 Å (V–O–Pb 135 to 149°). The shortest Pb–V distance is 3.78 Å and Pb–Pb 3.96 Å.", "DFT ends in this structure both from the starting structure and from a learned potential's guess.", "Elemental O couldn't be calculated in AM05, so there is no formation energy.", "Magnetism: no moments survive from a start with parallel spins.", "Band gap (AM05): 2.39 eV, direct, at Γ. Spin–orbit coupling, which is left out, may narrow this gap. In our tests on 186 insulators with lead, pooled over methods from PBE and r²SCAN to hybrids and G₀W₀, it took 0.3 eV off the gap in the median, and up to 1.4."]}, "run_times": {"this_calculation": ["The learned potential PET-OMat, first guess at the structure, which DFT may not use (66 atoms): 19 s on 4 vCPUs (Intel Xeon).", "VASP, AM05 single point, 3 runs (66 atoms): from 12 min (9 k-points, spin-polarised, light settings) to 24 min (32 k-points) on 32 vCPUs, summing to 51 min.", "The learned potential PET-OMat, finite-difference Hessian to precondition DFT's relaxation, 2 runs (66 atoms): 19 s each on 4 vCPUs (Intel Xeon).", "VASP, AM05 relaxation, 2 runs (66 atoms, 9 k-points): 2.0 h (10 steps) and 2.1 h (7 steps) on 32 vCPUs (Intel Xeon).", "VASP, AM05 single point with band energies (66 atoms, 9 k-points, bands at 44 k-points): 47 min on 32 vCPUs (AMD EPYC).", "Together these used 185 vCPU-hours."]}}